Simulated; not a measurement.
{"formula": "CaRu2Ga3", "space_group": "Cmcm", "property": "plasma frequency and Fermi velocity", "method": {"name": "r²SCAN", "program": "The DFT code and BoltzTraP2 26.3.1", "known_error": "In our tests on 28 metals, its plasma frequencies missed the measured ones by 13% in the median and were mostly too high, most of all in the magnets Fe and FeSn, at 1.7 and 2.6 times the measured."}, "notes": ["BoltzTraP2 interpolated the bands from 1134 irreducible k-points. The sums over the Fermi surface are at 300 K, without spin–orbit coupling. The plasma frequency is Drude's, unscreened. All electrons are taken to have one mean free path λ, which isn't calculated. Correlations that make electrons heavier are left out."], "values": {"plasma_frequency_eV": 3.71, "rms_fermi_velocity_1e5_m_per_s": 4.64, "resistivity_times_mean_free_path_1e-16_ohm_m2": 17.6, "lowest_plasma_frequency_eV": 2.71, "highest_plasma_frequency_eV": 4.13, "resistivity_times_mean_free_path_along_best_axis_1e-16_ohm_m2": 13.7, "resistivity_times_mean_free_path_along_worst_axis_1e-16_ohm_m2": 30.9}, "structure": {"cell": {"a": 9.64, "b": 7.759, "c": 5.788}, "sites": [["Ca", "4c", 0, 0.1484, 0.25], ["Ru", "8e", 0.2916, 0, 0], ["Ga", "4c", 0, 0.5349, 0.25], ["Ga", "8g", 0.1938, 0.773, 0.25]], "relaxed_in": "r²SCAN", "starting_structure": "a calculated one from the Open Quantum Materials Database"}, "ground_state": {"method": "r²SCAN", "program": "dft", "energy_above_hull_meV_per_atom": 21, "magnetic_order": "none"}, "notes_on_the_results": {"notes": ["The plasma frequency is 4.13 eV along c, 4.12 along b and 2.71 along a, with a root mean square of 3.71. On their own k-mesh, these sums have 0.44 states per eV and atom at the Fermi level.", "The resistivity times λ is 13.7 × 10⁻¹⁶ Ω m² along c, 15.4 along b and 30.9 along a, with a harmonic mean of 17.6."]}, "run_times": {"this_property": ["r²SCAN single point with band energies, 7 runs (12 atoms, 200 k-points): from 11 s (bands at 64 k-points) to 31 s (bands at 1,134 k-points) on 16 vCPUs (AMD EPYC), summing to 2.1 min.", "BoltzTraP2, band interpolation and Boltzmann transport, 4 runs (12 atoms, 7 bands): from 5 s (64 irreducible k-points) to 15 s (1,134 irreducible k-points) on 4 vCPUs (AMD EPYC), summing to 32 s.", "Together these used 37 vCPU-minutes."]}}